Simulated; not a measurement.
{"formula": "KLiCuBr3", "space_group": "C2/m", "property": "effective masses", "method": {"name": "r²SCAN+rVV10 without spin–orbit coupling or phonons, as the bare bands' conductivity masses, averaged over each edge's carriers at 300 K", "program": "The DFT code and BoltzTraP2 26.3.1", "known_error": "We have no test on bands as narrow as its holes', whose masses depend strongly on the functional, and whose real carriers often hop as small polarons, while in our tests the electrons' masses of 12 semiconductors were 8% off HSE06's."}, "notes": ["A carrier's mass is the harmonic mean over directions.", "The distance to the next band is the least at one k-point, among the states within 0.1 eV of the edge.", "Coordinates of k are in the reciprocal axes of the conventional cell.", "The remaining notes are on the crystal's structure and ground state.", "r²SCAN binds monovalent Cu in halides too weakly against divalent Cu and the metal, by 0.3 to 0.5 eV for each Cu atom in our tests against measurement. So it makes the real CuCl, CuBr and CuI unstable, and halides with less Cu too stable.", "r²SCAN+rVV10 puts Cu's and Ag's filled d levels too high, so such a compound's gap is typically 1 to 2 eV too narrow, and can close."], "caution": "Some of these results are doubtful; see the notes after them.", "values": {"electron_mass_mₑ": 0.39, "electron_masses_by_direction_mₑ": {"at 6° from c": 0.34, "at 6° from the normal to the bc plane": 0.41, "along b": 0.42}, "electron_density_of_states_mass_mₑ": 0.38, "effective_density_of_conduction_states_at_300_K_per_cm3": 5.9e+18, "conduction_bottom_at": "Γ", "distance_to_the_next_conduction_band_eV": 1.62, "hole_mass_mₑ": 13, "hole_masses_by_direction_mₑ": {"along b": 9.6, "at 2° from c": 9.8, "at 2° from the normal to the bc plane": 31}, "hole_density_of_states_mass_mₑ": 11, "effective_density_of_valence_states_at_300_K_per_cm3": 9.6e+20, "valence_top_at": "near k = (0.98, 0.24, −0.48)", "distance_to_the_next_valence_band_eV": 0.04}, "structure": {"cell": {"a": 10.835, "b": 8.286, "c": 8.05, "beta": 109}, "sites": [["K", "4i", 0.1853, 0, 0.6289], ["Li", "4i", 0.4256, 0, 0.2313], ["Cu", "4g", 0, 0.154, 0], ["Br", "4i", 0.2079, 0, 0.0277], ["Br", "8j", 0.0579, 0.258, 0.298]], "relaxed_in": "r²SCAN+rVV10", "starting_structure": "a calculated one from the Alexandria database"}, "ground_state": {"method": "r²SCAN+rVV10", "program": "dft", "energy_above_hull_meV_per_atom": 96, "magnetic_order": "none"}, "notes_on_the_results": {"notes": ["HSE06 puts the valence top at zone-boundary point k = (0, 0, 0.5), so the holes' masses may differ from these."]}, "run_times": {"this_property": ["r²SCAN+rVV10 single point with band energies, 6 runs (12 atoms, 30 k-points): from 8 s (bands at 55 k-points) to 25 s (bands at 320 k-points) on 16 vCPUs (Intel Xeon), summing to 89 s.", "r²SCAN+rVV10 single point with band energies (12 atoms, 30 k-points, bands at 1 k-point): 11 s on 4 vCPUs (Intel Xeon).", "BoltzTraP2, band interpolation and Boltzmann transport (12 atoms, 6 bands, 440 irreducible k-points): 30 s on 4 vCPUs (AMD EPYC).", "Together these used 26 vCPU-minutes."]}}